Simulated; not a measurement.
{"series": "A free film of polar orthorhombic (Pca2₁) HfO2 with (101) faces, 12 layers of cations thick, at its crystal's own lattice", "what_changes": "what cancels the polarisation's bound charge", "about": "These values are gathered from the members' own records, and the series may have further members that aren't given here. A pair of members is compared in the methods that have both. The methods disagree on it if two put it in opposite orders, each by more than any stated margin, and it's otherwise too close to tell if one is within that margin. Signs are counted likewise. A percentage is null where the mean size is within the margin. Agreement between methods doesn't show that they're right.", "quantities": [{"quantity": "the film's gap, in eV", "methods_and_checks": [{"for": ["nothing"], "about": "Single points, in VASP unless another code is named, on r²SCAN+rVV10 structures that the learned potential PET-MAD searched, at 0 K with static nuclei. One-shot HSE06 is HSE06's energy and levels on r²SCAN+rVV10's orbitals, without self-consistency. The crystals' ionisation energies in HSE06, one-shot or self-consistent, against 9 from photoemission on oxides and GaN: 7% off on average (our mark is 10%), and 3 are too large in size; the changes between them are 71% off (mark 50%), and 24 of 27 go the right way. This missed our marks. A search with twice the effort, from another seed, found a lower form, by over 0.02 J/m², in 0 of 40 bare films that keep their phase. The largest gain was 0.00 J/m², or 0% of their mean surface energy. The records give the forms so found, but a film with no such start may have missed as much. One-shot gaps are wider than self-consistent ones by 10% in TiO2, 32% in CeO2, and within 5% of them in our other compounds that had both."}, {"for": ["1 × (F⁻ added on the polarisation's positive face and O replaced by F on its negative one)"], "about": "Single points, in VASP unless another code is named, on r²SCAN+rVV10 structures that the learned potential PET-MAD searched, at 0 K with static nuclei. One-shot HSE06 is HSE06's energy and levels on r²SCAN+rVV10's orbitals, without self-consistency. The crystals' ionisation energies in HSE06, one-shot or self-consistent, against 9 from photoemission on oxides and GaN: 7% off on average (our mark is 10%), and 3 are too large in size; the changes between them are 71% off (mark 50%), and 24 of 27 go the right way. This missed our marks. A search with twice the effort, from another seed, found a lower form, by over 0.02 J/m², in 3 of 34 films with an ending or moved ions that keep their phase. The largest gain was 0.09 J/m², or 8% of their mean surface energy. The records give the forms so found, but a film with no such start may have missed as much. One-shot gaps are wider than self-consistent ones by 10% in TiO2, 32% in CeO2, and within 5% of them in our other compounds that had both."}, {"for": ["1 × (OH⁻ added on the polarisation's positive face and H⁺ added on its negative one)"], "about": "Single points, in VASP unless another code is named, on r²SCAN+rVV10 structures that the learned potential PET-MAD searched, at 0 K with static nuclei. One-shot HSE06 is HSE06's energy and levels on r²SCAN+rVV10's orbitals, without self-consistency. The crystals' ionisation energies in HSE06, one-shot or self-consistent, against 9 from photoemission on oxides and GaN: 7% off on average (our mark is 10%), and 3 are too large in size; the changes between them are 71% off (mark 50%), and 24 of 27 go the right way. This missed our marks. A search with twice the effort, from another seed, found a lower form, by over 0.02 J/m², in 3 of 34 films with an ending or moved ions that keep their phase. The largest gain was 0.09 J/m², or 8% of their mean surface energy. The records give the forms so found, but a film with no such start may have missed as much. With hydrogen on the faces, the levels depend on which of several nearly tied arrangements is lowest. In 33 of our first 94 watered films with several forms, those within 0.1 eV of each other differed by over 0.5 eV in the vacuum's step, and by up to 1.9 eV, or 30% of an ionisation energy. One-shot gaps are wider than self-consistent ones by 10% in TiO2, 32% in CeO2, and within 5% of them in our other compounds that had both."}], "members": [{"member": "nothing", "note": "A film that we count as having left this phase is 0.42 J/m² lower in r²SCAN+rVV10. Its faces have over 11 μC/cm² of uncancelled charge. Any faces with which it leaves its phase are passed over, so its faces needn't be those that it has at other thicknesses.", "r²SCAN+rVV10": 0.77, "one-shot HSE06": 1.83}, {"member": "1 × (F⁻ added on the polarisation's positive face and O replaced by F on its negative one)", "note": "The bare film that its change counts from is only metastable, 0.42 J/m² over one that has left the phase, in r²SCAN+rVV10.", "r²SCAN+rVV10": 4.25, "one-shot HSE06": 5.32}, {"member": "1 × (OH⁻ added on the polarisation's positive face and H⁺ added on its negative one)", "note": "The bare film that its change counts from is only metastable, 0.42 J/m² over one that has left the phase, in r²SCAN+rVV10.", "r²SCAN+rVV10": 4.27, "one-shot HSE06": 5.27}], "agreement": {"margin": 0.05, "one-shot HSE06 against r²SCAN+rVV10": {"on_each_member's_sign": {"agree": 3, "disagree": 0}, "on_each_pair's_order": {"agree": 2, "disagree": 0, "too_close_to_tell": 1}, "mean_difference": 1.04, "mean_absolute_difference_as_percent_of_the_mean_size": 33.7, "mean_absolute_difference_in_changes_between_members_as_percent_of_their_mean_size": 2.0}}}, {"quantity": "the crystal's ionisation energy through the film's faces, as their mean, in eV", "methods_and_checks": [{"for": ["nothing"], "about": "Single points, in VASP unless another code is named, on r²SCAN+rVV10 structures that the learned potential PET-MAD searched, at 0 K with static nuclei. One-shot HSE06 is HSE06's energy and levels on r²SCAN+rVV10's orbitals, without self-consistency. The crystals' ionisation energies in HSE06, one-shot or self-consistent, against 9 from photoemission on oxides and GaN: 7% off on average (our mark is 10%), and 3 are too large in size; the changes between them are 71% off (mark 50%), and 24 of 27 go the right way. This missed our marks. A search with twice the effort, from another seed, found a lower form, by over 0.02 J/m², in 0 of 40 bare films that keep their phase. The largest gain was 0.00 J/m², or 0% of their mean surface energy. The records give the forms so found, but a film with no such start may have missed as much. One-shot gaps are wider than self-consistent ones by 10% in TiO2, 32% in CeO2, and within 5% of them in our other compounds that had both."}, {"for": ["1 × (F⁻ added on the polarisation's positive face and O replaced by F on its negative one)"], "about": "Single points, in VASP unless another code is named, on r²SCAN+rVV10 structures that the learned potential PET-MAD searched, at 0 K with static nuclei. One-shot HSE06 is HSE06's energy and levels on r²SCAN+rVV10's orbitals, without self-consistency. The crystals' ionisation energies in HSE06, one-shot or self-consistent, against 9 from photoemission on oxides and GaN: 7% off on average (our mark is 10%), and 3 are too large in size; the changes between them are 71% off (mark 50%), and 24 of 27 go the right way. This missed our marks. A search with twice the effort, from another seed, found a lower form, by over 0.02 J/m², in 3 of 34 films with an ending or moved ions that keep their phase. The largest gain was 0.09 J/m², or 8% of their mean surface energy. The records give the forms so found, but a film with no such start may have missed as much. One-shot gaps are wider than self-consistent ones by 10% in TiO2, 32% in CeO2, and within 5% of them in our other compounds that had both."}, {"for": ["1 × (OH⁻ added on the polarisation's positive face and H⁺ added on its negative one)"], "about": "Single points, in VASP unless another code is named, on r²SCAN+rVV10 structures that the learned potential PET-MAD searched, at 0 K with static nuclei. One-shot HSE06 is HSE06's energy and levels on r²SCAN+rVV10's orbitals, without self-consistency. The crystals' ionisation energies in HSE06, one-shot or self-consistent, against 9 from photoemission on oxides and GaN: 7% off on average (our mark is 10%), and 3 are too large in size; the changes between them are 71% off (mark 50%), and 24 of 27 go the right way. This missed our marks. A search with twice the effort, from another seed, found a lower form, by over 0.02 J/m², in 3 of 34 films with an ending or moved ions that keep their phase. The largest gain was 0.09 J/m², or 8% of their mean surface energy. The records give the forms so found, but a film with no such start may have missed as much. With hydrogen on the faces, the levels depend on which of several nearly tied arrangements is lowest. In 33 of our first 94 watered films with several forms, those within 0.1 eV of each other differed by over 0.5 eV in the vacuum's step, and by up to 1.9 eV, or 30% of an ionisation energy. One-shot gaps are wider than self-consistent ones by 10% in TiO2, 32% in CeO2, and within 5% of them in our other compounds that had both."}], "members": [{"member": "nothing", "note": "A film that we count as having left this phase is 0.42 J/m² lower in r²SCAN+rVV10. Its faces have over 11 μC/cm² of uncancelled charge. Any faces with which it leaves its phase are passed over, so its faces needn't be those that it has at other thicknesses."}, {"member": "1 × (F⁻ added on the polarisation's positive face and O replaced by F on its negative one)", "note": "The bare film that its change counts from is only metastable, 0.42 J/m² over one that has left the phase, in r²SCAN+rVV10.", "r²SCAN+rVV10": 7.28, "one-shot HSE06": 8.03}, {"member": "1 × (OH⁻ added on the polarisation's positive face and H⁺ added on its negative one)", "note": "The bare film that its change counts from is only metastable, 0.42 J/m² over one that has left the phase, in r²SCAN+rVV10.", "r²SCAN+rVV10": 6.18, "one-shot HSE06": 6.93}], "agreement": {"margin": 0.05, "one-shot HSE06 against r²SCAN+rVV10": {"on_each_member's_sign": {"agree": 2, "disagree": 0}, "on_each_pair's_order": {"agree": 1, "disagree": 0}, "mean_difference": 0.75, "mean_absolute_difference_as_percent_of_the_mean_size": 11.1, "mean_absolute_difference_in_changes_between_members_as_percent_of_their_mean_size": 0.0}}}, {"quantity": "the mean surface stress, in N/m", "methods_and_checks": [{"for": ["nothing"], "about": "Single points, in VASP unless another code is named, on r²SCAN+rVV10 structures that the learned potential PET-MAD searched, at 0 K with static nuclei. One-shot HSE06 is HSE06's energy and levels on r²SCAN+rVV10's orbitals, without self-consistency. It hasn't been checked against measurements. A search with twice the effort, from another seed, found a lower form, by over 0.02 J/m², in 0 of 40 bare films that keep their phase. The largest gain was 0.00 J/m², or 0% of their mean surface energy. The records give the forms so found, but a film with no such start may have missed as much."}, {"for": ["1 × (F⁻ added on the polarisation's positive face and O replaced by F on its negative one)", "1 × (OH⁻ added on the polarisation's positive face and H⁺ added on its negative one)"], "about": "Single points, in VASP unless another code is named, on r²SCAN+rVV10 structures that the learned potential PET-MAD searched, at 0 K with static nuclei. One-shot HSE06 is HSE06's energy and levels on r²SCAN+rVV10's orbitals, without self-consistency. It hasn't been checked against measurements. A search with twice the effort, from another seed, found a lower form, by over 0.02 J/m², in 3 of 34 films with an ending or moved ions that keep their phase. The largest gain was 0.09 J/m², or 8% of their mean surface energy. The records give the forms so found, but a film with no such start may have missed as much."}], "members": [{"member": "nothing", "note": "A film that we count as having left this phase is 0.42 J/m² lower in r²SCAN+rVV10. Its faces have over 11 μC/cm² of uncancelled charge. Any faces with which it leaves its phase are passed over, so its faces needn't be those that it has at other thicknesses."}, {"member": "1 × (F⁻ added on the polarisation's positive face and O replaced by F on its negative one)", "note": "The bare film that its change counts from is only metastable, 0.42 J/m² over one that has left the phase, in r²SCAN+rVV10.", "r²SCAN+rVV10": 2.79}, {"member": "1 × (OH⁻ added on the polarisation's positive face and H⁺ added on its negative one)", "note": "The bare film that its change counts from is only metastable, 0.42 J/m² over one that has left the phase, in r²SCAN+rVV10.", "r²SCAN+rVV10": 3.08}]}, {"quantity": "the vacuum's level beside the polarisation's negative face, over that beside its positive one, in eV", "methods_and_checks": [{"for": ["nothing"], "about": "Single points, in VASP unless another code is named, on r²SCAN+rVV10 structures that the learned potential PET-MAD searched, at 0 K with static nuclei. One-shot HSE06 is HSE06's energy and levels on r²SCAN+rVV10's orbitals, without self-consistency. It hasn't been checked against measurements. A search with twice the effort, from another seed, found a lower form, by over 0.02 J/m², in 0 of 40 bare films that keep their phase. The largest gain was 0.00 J/m², or 0% of their mean surface energy. The records give the forms so found, but a film with no such start may have missed as much."}, {"for": ["1 × (F⁻ added on the polarisation's positive face and O replaced by F on its negative one)"], "about": "Single points, in VASP unless another code is named, on r²SCAN+rVV10 structures that the learned potential PET-MAD searched, at 0 K with static nuclei. One-shot HSE06 is HSE06's energy and levels on r²SCAN+rVV10's orbitals, without self-consistency. It hasn't been checked against measurements. A search with twice the effort, from another seed, found a lower form, by over 0.02 J/m², in 3 of 34 films with an ending or moved ions that keep their phase. The largest gain was 0.09 J/m², or 8% of their mean surface energy. The records give the forms so found, but a film with no such start may have missed as much."}, {"for": ["1 × (OH⁻ added on the polarisation's positive face and H⁺ added on its negative one)"], "about": "Single points, in VASP unless another code is named, on r²SCAN+rVV10 structures that the learned potential PET-MAD searched, at 0 K with static nuclei. One-shot HSE06 is HSE06's energy and levels on r²SCAN+rVV10's orbitals, without self-consistency. It hasn't been checked against measurements. A search with twice the effort, from another seed, found a lower form, by over 0.02 J/m², in 3 of 34 films with an ending or moved ions that keep their phase. The largest gain was 0.09 J/m², or 8% of their mean surface energy. The records give the forms so found, but a film with no such start may have missed as much. With hydrogen on the faces, the levels depend on which of several nearly tied arrangements is lowest. In 33 of our first 94 watered films with several forms, those within 0.1 eV of each other differed by over 0.5 eV in the vacuum's step, and by up to 1.9 eV, or 30% of an ionisation energy."}], "members": [{"member": "nothing", "note": "A film that we count as having left this phase is 0.42 J/m² lower in r²SCAN+rVV10. Its faces have over 11 μC/cm² of uncancelled charge. Any faces with which it leaves its phase are passed over, so its faces needn't be those that it has at other thicknesses.", "r²SCAN+rVV10": 4.11, "r²SCAN": 4.12, "PBEsol": 3.78, "LDA": 3.74}, {"member": "1 × (F⁻ added on the polarisation's positive face and O replaced by F on its negative one)", "note": "The bare film that its change counts from is only metastable, 0.42 J/m² over one that has left the phase, in r²SCAN+rVV10.", "r²SCAN+rVV10": 0.41, "r²SCAN": 0.41, "PBEsol": 0.41, "LDA": 0.42}, {"member": "1 × (OH⁻ added on the polarisation's positive face and H⁺ added on its negative one)", "note": "The bare film that its change counts from is only metastable, 0.42 J/m² over one that has left the phase, in r²SCAN+rVV10.", "r²SCAN+rVV10": -0.39, "r²SCAN": -0.4, "PBEsol": -0.34, "LDA": -0.29}], "agreement": {"margin": 0.05, "all methods": {"on_each_member's_sign": {"agree": 3, "disagree": 0}, "on_each_pair's_order": {"agree": 3, "disagree": 0}}, "r²SCAN against r²SCAN+rVV10": {"on_each_member's_sign": {"agree": 3, "disagree": 0}, "on_each_pair's_order": {"agree": 3, "disagree": 0}, "mean_difference": 0.0, "mean_absolute_difference_as_percent_of_the_mean_size": 0.4, "mean_absolute_difference_in_changes_between_members_as_percent_of_their_mean_size": 0.4}, "PBEsol against r²SCAN+rVV10": {"on_each_member's_sign": {"agree": 3, "disagree": 0}, "on_each_pair's_order": {"agree": 3, "disagree": 0}, "mean_difference": -0.0933, "mean_absolute_difference_as_percent_of_the_mean_size": 7.7, "mean_absolute_difference_in_changes_between_members_as_percent_of_their_mean_size": 8.4}, "LDA against r²SCAN+rVV10": {"on_each_member's_sign": {"agree": 3, "disagree": 0}, "on_each_pair's_order": {"agree": 3, "disagree": 0}, "mean_difference": -0.0867, "mean_absolute_difference_as_percent_of_the_mean_size": 9.8, "mean_absolute_difference_in_changes_between_members_as_percent_of_their_mean_size": 10.4}}}, {"quantity": "the polar shift in the film's middle, as a percentage of the crystal's", "methods_and_checks": [{"for": ["nothing"], "about": "Single points, in VASP unless another code is named, on r²SCAN+rVV10 structures that the learned potential PET-MAD searched, at 0 K with static nuclei. One-shot HSE06 is HSE06's energy and levels on r²SCAN+rVV10's orbitals, without self-consistency. It hasn't been checked against measurements. A search with twice the effort, from another seed, found a lower form, by over 0.02 J/m², in 0 of 40 bare films that keep their phase. The largest gain was 0.00 J/m², or 0% of their mean surface energy. The records give the forms so found, but a film with no such start may have missed as much."}, {"for": ["1 × (F⁻ added on the polarisation's positive face and O replaced by F on its negative one)"], "about": "Single points, in VASP unless another code is named, on r²SCAN+rVV10 structures that the learned potential PET-MAD searched, at 0 K with static nuclei. One-shot HSE06 is HSE06's energy and levels on r²SCAN+rVV10's orbitals, without self-consistency. It hasn't been checked against measurements. A search with twice the effort, from another seed, found a lower form, by over 0.02 J/m², in 3 of 34 films with an ending or moved ions that keep their phase. The largest gain was 0.09 J/m², or 8% of their mean surface energy. The records give the forms so found, but a film with no such start may have missed as much."}, {"for": ["1 × (OH⁻ added on the polarisation's positive face and H⁺ added on its negative one)"], "about": "Single points, in VASP unless another code is named, on r²SCAN+rVV10 structures that the learned potential PET-MAD searched, at 0 K with static nuclei. One-shot HSE06 is HSE06's energy and levels on r²SCAN+rVV10's orbitals, without self-consistency. It hasn't been checked against measurements. A search with twice the effort, from another seed, found a lower form, by over 0.02 J/m², in 3 of 34 films with an ending or moved ions that keep their phase. The largest gain was 0.09 J/m², or 8% of their mean surface energy. The records give the forms so found, but a film with no such start may have missed as much. With hydrogen on the faces, the levels depend on which of several nearly tied arrangements is lowest. In 33 of our first 94 watered films with several forms, those within 0.1 eV of each other differed by over 0.5 eV in the vacuum's step, and by up to 1.9 eV, or 30% of an ionisation energy."}], "members": [{"member": "nothing", "note": "A film that we count as having left this phase is 0.42 J/m² lower in r²SCAN+rVV10. Its faces have over 11 μC/cm² of uncancelled charge. Any faces with which it leaves its phase are passed over, so its faces needn't be those that it has at other thicknesses.", "r²SCAN+rVV10": 57.0}, {"member": "1 × (F⁻ added on the polarisation's positive face and O replaced by F on its negative one)", "note": "The bare film that its change counts from is only metastable, 0.42 J/m² over one that has left the phase, in r²SCAN+rVV10.", "r²SCAN+rVV10": 105.0}, {"member": "1 × (OH⁻ added on the polarisation's positive face and H⁺ added on its negative one)", "note": "The bare film that its change counts from is only metastable, 0.42 J/m² over one that has left the phase, in r²SCAN+rVV10.", "r²SCAN+rVV10": 106.0}]}]}